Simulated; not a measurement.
{"formula": "InGa7O12", "space_group": "P-1", "property": "point defect", "of": {"defect": "Co on Ga's site", "site": ["Ga", "2i", 0.2801, 0.0402, 0.0355]}, "method": {"name": "r²SCAN supercell at one k-point, searched from several starting structures in PBEsol, corrected for its size, and set against HSE06's band edges", "program": "VASP 6.6.1, with our DFT code for the band edges and the permittivity, and pydefect 0.10.1 for the correction", "known_error": "Twenty-nine levels of Ti to Cu, nearly all in tetrahedral semiconductors, were 0.2 eV from measured ones on average, but both in gaps of over 3.5 eV were 0.8 too high; formation energies were 0.5 eV off for Schottky and Frenkel pairs, nearly all in halides, and a like calculation of neutral oxygen vacancies was 0.8 eV off."}, "notes": ["An electron that might trap itself beside it wasn't sought. Only the nearest neighbours are listed, so longer bonds may be left out.", "The remaining notes are on the crystal's structure and ground state.", "The gap in r²SCAN is typically 20 to 30% too narrow, by our tests."], "caution": "Some of these results are doubtful; see the notes after them.", "structure": {"cell": {"a": 7.648, "b": 7.747, "c": 8.508, "alpha": 72.23, "beta": 75.52, "gamma": 67.08}, "sites": [["In", "2i", 0.0227, 0.2895, 0.2882], ["Ga", "2i", 0.0923, 0.0959, 0.7071], ["Ga", "2i", 0.1645, 0.6662, 0.0469], ["Ga", "2i", 0.2274, 0.4593, 0.4589], ["Ga", "2i", 0.2801, 0.0402, 0.0355], ["Ga", "2i", 0.3498, 0.8414, 0.4509], ["Ga", "2i", 0.4175, 0.4071, 0.7948], ["Ga", "2i", 0.4774, 0.2107, 0.2099], ["O", "2i", 0.0352, 0.3173, 0.536], ["O", "2i", 0.0561, 0.2724, 0.0384], ["O", "2i", 0.1259, 0.8711, 0.1334], ["O", "2i", 0.1369, 0.8988, 0.6093], ["O", "2i", 0.2163, 0.4606, 0.6877], ["O", "2i", 0.2259, 0.4456, 0.2201], ["O", "2i", 0.3023, 0.0197, 0.8104], ["O", "2i", 0.3021, 0.0537, 0.2687], ["O", "2i", 0.3708, 0.6182, 0.8786], ["O", "2i", 0.3724, 0.6361, 0.3702], ["O", "2i", 0.4452, 0.2248, 0.4411], ["O", "2i", 0.4649, 0.1912, 0.973]], "relaxed_in": "r²SCAN", "starting_structure": "an ordered model of a disordered alloy, made by putting other elements into a structure from the Materials Project or the Crystallography Open Database and relaxing it with the learned potential PET-OMat"}, "values": {"stable_charges": null, "transition_levels": null, "formation_energy_with_fermi_level_at_valence_band_top_eV": null, "formation_energy_with_fermi_level_in_mid_gap_eV": null}, "ground_state": {"method": "r²SCAN", "program": "our DFT code", "energy_above_hull_meV_per_atom": 7, "magnetic_order": "none"}, "notes_on_the_results": {"notes": ["Charges from +2 to −2 were calculated, in a supercell of 120 atoms whose images lie 9.9 Å apart. There, at one mean-value k-point, away from Γ, VASP relaxed 22 defect structures with PBEsol, and then, with r²SCAN, the best at each charge that the defect held. A relaxation stops, often at its first step in the second functional, once it is predicted to gain under 4 meV more in the first or 8 meV in the second, and that gain is counted. One that runs out of steps may have up to 50 meV left. The size correction (after Kumagai and Oba) uses a static permittivity of 9.9 to 12.3 by axis. Of three sites it is on the one that is lowest at a charge of 0, by 1.83 and 1.83 eV in PBEsol. Its other charges were started only there, and on another site its levels may differ. Of the seven sites that Ga has, only three were calculated.", "The band edges are HSE06's, by our DFT code, 3.9 eV apart. Aligned by the mean electrostatic potential, HSE06's valence-band top lies 0.85 eV below r²SCAN's, and its conduction-band bottom 0.31 eV above r²SCAN's, whose gap is 2.78 eV with the supercell's settings. Unless it is said below, a deep level stays put while those edges move, so its depth changes by that edge's shift.", "The defect's levels aren't settled, since at a charge of +2 and −2 a run didn't finish or didn't settle.", "The study goes on without counting those runs of the defect, so none of the numbers below is settled. That leaves no calculated state at a charge of +2 and −2, though one there may be stable. It may lie far lower, so any formation energy below may be far too high, and any charge beyond those that were calculated is a guess. As the Fermi level rises through the gap, the defect's charge goes from +1 to 0, then −1. (+1/0) lies 1.41 eV above the valence-band top and 2.53 eV below the conduction-band bottom. (0/−1) lies 3.11 eV above the valence-band top and 0.83 eV below the conduction-band bottom.", "At a charge of 0, it has 6 O at 1.90 to 1.98 Å, where Ga had 6 O at 1.93 to 2.08 Å. At a charge of −1, with three unpaired electrons and 90% of the atoms' spin on one Co, it has 6 O at 2.00 to 2.17 Å, where Ga had 6 O at 1.93 to 2.08 Å. At a charge of +1, with one unpaired electron and 76% of the atoms' spin on one Co, it has 6 O at 1.85 to 1.97 Å, where Ga had 6 O at 1.93 to 2.08 Å.", "Formation energy, not settled: 0.49 eV with the Fermi level in mid-gap (−0.91 eV at the valence-band top and −0.33 eV at the conduction-band bottom), under the conditions of growth that favour the defect most, with chemical potentials, counted from the elements at 0 K, of −1.72 eV for Co and −3.57 eV for Ga, in equilibrium with O₂ gas at 1000 K and 1 bar, solid InGaO₃ from the Materials Project and solid Co₃O₄ from the Materials Project. Where the energy is below zero, the defect would form until it had moved the Fermi level. These energies put the crystal 7 meV per atom above its competing phases of other formulas, which is within the functional's error, so it is taken as level with them, which narrows the chemical potentials' range or fixes them.", "At a charge of +1 the defect can capture an electron from the conduction-band bottom, which frees 2.53 eV. Its luminescence isn't settled, since its levels aren't, so these numbers are only for information. The atoms then move, by 1.1 amu^½ Å in mass-weighted distance, and give 0.63 eV to phonons, so the emission peaks at 1.90 eV. Of that relaxation, 0.30 eV is the correction for the cell's size, mostly for the ions' polarisation beyond it. The motion and its forces are only those within the cell. By the forces that set off that motion, the phonons' mean energy is 77 meV, and so the Huang–Rhys factor is 8.2. That makes the band 0.52 eV wide at half its height in the cold, and 0.55 eV at 300 K. The two states' parabolas cross 1.4 eV up, which is the classical barrier to capture without light. Any error in HSE06's gap passes into these energies.", "At a charge of −2 at least one starting structure didn't settle, or rearranged the whole cell, and is left out. Where Co has a partly filled d or f shell, its levels are less sure, since r²SCAN misplaces such a shell."]}, "run_times": {"this_property": ["Our DFT code, r²SCAN single point (40 atoms, 3×3×3 k-mesh): 18 s on 4 vCPUs (Intel Xeon 6975P-C).", "Our DFT code, HSE06 single point (40 atoms, 3×3×3 k-mesh): 2.3 min on 32 vCPUs (AMD EPYC).", "Our DFT code, r²SCAN single point with band energies (40 atoms, 48 k-points, bands at 4 k-points): 41 s on 4 vCPUs (Intel Xeon 6975P-C).", "Our DFT code, r²SCAN DFPT Γ-point phonons, permittivity and Born charges with their ground state (40 atoms, 48 k-points, further k-points of its own for the field's response): 7.9 min on 16 vCPUs (AMD EPYC).", "pydefect, finite-size charge corrections, 22 runs: 2 to 3 s each on 4 vCPUs, summing to 52 s.", "Its runs, timed or not, include those on the perfect crystal, and any on an element, but not those behind its hull of competing phases."]}}